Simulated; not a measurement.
{"material": "amorphous Si₅₈Al₃₂P₁₀ oxide", "nominal_atomic_percent": {"Al": 11.07, "O": 65.4, "P": 3.46, "Si": 20.07}, "how_its_cells_were_made": "The learned potential PET-MAD-S 1.6 cooled 6 melts of about 99 atoms (starting temperature 4000 to 4500 K) at 89 to 99 K/ps, with its pressure corrected to DFT's, to 45% of their starting temperature, and then to 300 K in a few ps. VASP, in r²SCAN+rVV10 without spin, then relaxed each glass's atoms and volume at 0 K. Springs kept the hot anions from pairing. So fast a quench leaves more disorder than a real glass has, and the composition may really crystallise or unmix.", "cell": "Number 6 of 6. One cell's values scatter about the glass's.", "atoms_in_the_cell": {"Al": 11, "O": 64, "P": 3, "Si": 20}, "structure": {"method": "A learned potential's quench, last relaxed in r²SCAN+rVV10 by our DFT code.", "cubic_cell_side_angstrom": 10.959, "positions_angstrom": {"Al": [[0.2, 0.43, 5.32], [0.24, 3.53, 5.06], [4.39, 10.48, 4.03], [9.29, 1.07, 9.81], [2.59, 3.44, 7.45], [2.28, 6.45, 0.84], [10.6, 9.48, 2.56], [0.53, 5.15, 7.62], [7.89, 7.56, 1.42], [9.75, 1.23, 3.23], [7.25, 6.05, 10.19]], "O": [[10.95, 4.86, 9.24], [10.02, 7.66, 9.47], [10.19, 2.58, 9.71], [4.63, 8.98, 4.75], [6.79, 9.25, 8.82], [1.63, 4.04, 4.18], [4.62, 6.22, 8.55], [9.63, 8.29, 1.26], [1.7, 1.21, 0.33], [6.65, 7.64, 10.82], [8.06, 1.88, 3.19], [4.02, 0.52, 5.4], [2.28, 5.39, 7.66], [10.51, 2.01, 4.75], [3.66, 3.42, 6.0], [2.91, 8.0, 1.31], [10.06, 4.81, 4.91], [6.21, 2.69, 7.79], [6.27, 10.87, 3.54], [7.75, 1.75, 5.96], [7.17, 10.31, 6.61], [3.76, 6.97, 6.21], [8.71, 6.26, 0.27], [0.85, 3.69, 6.69], [0.09, 10.86, 3.65], [8.56, 8.39, 7.35], [10.73, 2.04, 2.0], [2.46, 7.84, 8.4], [7.63, 8.65, 4.43], [10.05, 6.18, 7.16], [2.01, 10.05, 9.79], [3.54, 10.07, 7.62], [0.61, 6.63, 0.37], [5.36, 2.19, 3.94], [5.3, 1.55, 9.94], [3.61, 1.66, 7.78], [5.78, 6.69, 4.52], [3.18, 10.19, 2.82], [8.35, 4.12, 6.86], [0.86, 3.68, 0.28], [3.3, 5.56, 10.7], [6.1, 10.34, 0.08], [6.07, 8.06, 6.79], [8.9, 10.38, 2.82], [1.58, 0.56, 6.38], [7.83, 6.49, 2.8], [6.17, 3.95, 5.48], [9.69, 10.78, 6.03], [2.32, 5.45, 2.28], [4.1, 3.75, 8.91], [4.4, 8.83, 9.79], [5.94, 1.57, 1.53], [0.97, 9.87, 1.25], [4.04, 4.28, 3.59], [1.63, 2.98, 8.96], [5.96, 4.93, 10.39], [7.88, 6.25, 8.61], [0.98, 8.44, 3.16], [6.92, 8.86, 2.0], [2.44, 2.92, 2.16], [8.64, 0.76, 8.26], [10.48, 10.88, 10.33], [8.08, 6.41, 5.5], [7.9, 1.3, 10.8]], "P": [[0.44, 3.48, 9.76], [7.13, 8.99, 7.36], [2.59, 4.21, 3.04]], "Si": [[3.15, 0.42, 6.72], [8.44, 0.48, 6.73], [9.14, 7.13, 8.25], [7.46, 9.71, 3.2], [9.05, 5.29, 5.99], [3.09, 9.25, 8.94], [4.75, 3.42, 4.84], [1.01, 10.77, 10.84], [5.93, 8.99, 10.22], [7.11, 3.12, 6.51], [4.89, 2.34, 8.62], [10.13, 7.17, 0.11], [3.3, 6.65, 7.71], [7.34, 7.03, 4.2], [6.37, 0.98, 0.08], [1.13, 2.39, 1.28], [2.17, 9.07, 2.25], [6.53, 1.54, 3.04], [4.49, 5.13, 9.77], [5.01, 7.69, 5.51]]}}, "density": {"method": "The volume that VASP's r²SCAN+rVV10 gave after the learned potential's quench.", "known_error": "It was 4% from the measured density (root mean square) in 45 oxide glasses and dense films.", "g_per_cm3": 2.49}, "thermal_conductivity": {"method": "Calculated by the harmonic theory of Allen and Feldman, in r²SCAN+rVV10 without spin, by our plane-wave PAW DFT code. That relaxed the cell's atoms again at its volume, to 0.003 eV/Å, and found its force constants by perturbation theory, at 500 eV and Γ. They were interpolated to 4×4×4 wavevectors, with the long-ranged forces of the Born charges. A mode's diffusivity sums its couplings to the others by the heat flux, and we gave that sum's delta function a Gaussian's standard deviation of 1.5 meV, which is four spacings of the lower half of the modes. The modes have Bose–Einstein statistics, and the structure is frozen at every temperature. Anharmonicity, the long free paths of sound waves, any electrons' heat and a film's interfaces are left out.", "known_error": "It usually reads low, and it failed its check on films. For about 55 bulk oxide glasses at room temperature, it gave a median 0.8 of the measured value, and 0.65 to 1.1 for eight in ten. About a quarter of those were measured as diffusivities, which we multiplied by our own heat capacities. For 19 oxide and nitride films the median was 0.8 too, but that range was 0.5 to 1.6, and it predicted the changes between one laboratory's films no better than assuming none. In–Zn and In–Ga–Zn oxides read 0.45 to 0.75, and no oxide of Hf or Zr could be checked. Other temperatures are nearly unchecked, and the cold values can be much lower still, as Si₃N₄'s was at 100 K.", "at_300_k_w_per_m_k": 0.966, "along_x_y_and_z_at_300_k_w_per_m_k": [1.05, 0.843, 1.01], "by_temperature_w_per_m_k": {"100 K": 0.458, "150 K": 0.653, "200 K": 0.791, "250 K": 0.891, "300 K": 0.966, "400 K": 1.07, "500 K": 1.13, "600 K": 1.17}}, "dielectric_response": {"method": "Perturbation theory in r²SCAN+rVV10 by our DFT code, on a shifted 2×2×2 mesh, with the ions' part from the harmonic modes at Γ. One soft mode can dominate that part in a cell.", "known_error": "These weren't themselves checked against measurements. In 356 oxide cells both constants were a median 2% above those of a method in VASP, whose static constant erred by about 25% against measured oxides. That one was 1.6 to 1.8 times too high for five of nine films with much La or Zr, and only 0.4 to 0.6 of the four highest measured constants, those of Nb₂O₅, SrTa₂O₆, LaLuO₃ and a bismuth borate.", "electronic_dielectric_constant": 2.33, "static_dielectric_constant": 4.79, "mean_born_charges_e": {"Al": 2.76, "O": -1.64, "P": 3.6, "Si": 3.19}}, "run_times": ["r²SCAN+rVV10 relaxation, perturbation theory with a field and Allen–Feldman sums in our DFT code (98 atoms): 404 s on 16 vCPUs (AMD EPYC)."]}